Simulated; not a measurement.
{"formula": "Fe2CoSi", "space_group": "F-43m", "property": "relaxed structure and ground state", "method": {"name": "PBE", "program": "VASP 6.6.1", "in_general": "The crystal is relaxed with density functional theory in VASP, a plane-wave PAW code, using PBE, a GGA functional, with spin. DFT starts from a learned potential's guess (PET-MAD or PET-OMat) where that lies near the starting structure, and from the starting structure too where the guess goes far. A few collinear magnetic orders are tried wherever a moment survives, and the relaxation keeps the starting symmetry unless such an order lowers it. All this is at 0 K, for perfectly ordered crystals, without zero-point energy, spin–orbit coupling, a Hubbard U or long-range dispersion forces. VASP gives the energies, forces and stresses, and our own optimiser moves the atoms and the cell, with the stress corrected for the finite cutoff."}, "values": {"volume_Å3_per_atom": 11.0, "density_g_per_cm3": 7.5, "formation_energy_eV_per_atom": -0.364, "band_gap_eV": 0.0, "magnetic_order": "ferromagnetic", "net_spin_moment_μB_per_formula_unit": 4.96, "largest_atomic_spin_moment_μB": 2.64}, "structure": {"cell": {"a": 5.604}, "sites": [["Fe", "4a", 0, 0, 0], ["Fe", "4c", 0.25, 0.25, 0.25], ["Co", "4b", 0.5, 0.5, 0.5], ["Si", "4d", 0.75, 0.75, 0.75]], "relaxed_in": "PBE", "starting_structure": "a calculated one from the Materials Project", "before_relaxation": {"space_group": "F-43m", "cell": {"a": 5.559}, "sites": [["Fe", "4a", 0, 0, 0], ["Fe", "4c", 0.25, 0.25, 0.25], ["Co", "4b", 0.5, 0.5, 0.5], ["Si", "4d", 0.75, 0.75, 0.75]]}}, "notes_on_the_results": {"notes": ["Relaxed Fe₂CoSi: space group F-43m, 4 atoms in the primitive cell, 11.00 Å³ per atom, 7.50 g/cm³", "Neighbours: Fe1 has 4 Fe at 2.43 Å, 4 Si at 2.43 Å and 6 Co at 2.80 Å. Fe2 has 4 Co at 2.43 Å, 4 Fe at 2.43 Å and 6 Si at 2.80 Å. Co has 10 Fe (4 at 2.43 and 6 at 2.80 Å) and 4 Si at 2.43 Å. Si has 10 Fe (4 at 2.43 and 6 at 2.80 Å) and 4 Co at 2.43 Å. The shortest Co–Co distance is 3.96 Å and Si–Si 3.96 Å.", "Formation energy: −0.364 eV per atom, from ferromagnetic bcc Fe (space group Im-3m), ferromagnetic hcp Co (space group P6_3/mmc) and Si (space group Fd-3m).", "Magnetism: ferromagnetic, with a net moment of 4.96 μB per formula unit (μ₀M = 1.315 T). The moments within atomic spheres, whose radii are about 0.4 of each atom's shortest bond and so grow with it, are Fe1 1.39, Fe2 2.64, Co 1.07, Si −0.04 μB.", "This is the lowest state found from 17 collinear starts. On the structure relaxed from parallel spins, rougher runs with fewer k-points give the states these energies in meV per Fe or Co atom, by the share of pairs that are opposed: parallel, 0; 1/4 of Fe1–Fe2 at 2.43 Å and 1/3 of Co–Fe1 at 2.80 Å, +101; 1/4 of Fe1–Fe2 at 2.43 Å and half of Co–Fe1 at 2.80 Å (0.8 μB on Co), +120. With each relaxed and with the full k-points, the best other state of short period lies 119 meV per Fe or Co atom higher. An order that turns over less often, as with two layers up and two down, or unevenly, as with one spin in four, lies closer to parallel spins, at +101 meV per Fe or Co atom in the rougher runs, but isn't counted as the best other state. The list leaves out further states, from +149 up.", "Band gap (PBE): none, so it is a metal. The density of states at the Fermi level, averaged over about 0.1 eV, is 0.35 per eV per atom. Its spin polarisation is 69%, in favour of the majority spin."]}, "run_times": {"this_calculation": ["The learned potential PET-OMat, first guess at the structure, which DFT may not use (4 atoms): 11 s on 4 vCPUs (AMD EPYC).", "VASP, PBE single point, 18 runs: from 13 s (4 atoms, 5×5×5 k-mesh, spin-polarised, light settings) to 22 min (8 atoms, 256 k-points, spin-polarised, light settings) on 16 vCPUs, summing to 52 min.", "VASP, PBE single point (16 atoms, 128 k-points, spin-polarised, light settings): 5.4 min on 32 vCPUs (AMD EPYC).", "The learned potential PET-OMat, finite-difference Hessian to precondition DFT's relaxation, 3 runs: from 12 s (4 atoms) to 13 s (8 atoms) on 4 vCPUs, summing to 38 s.", "VASP, PBE relaxation, 3 runs (spin-polarised, 2 steps): from 54 s (4 atoms, 432 k-points) to 2.4 min (8 atoms, 256 k-points) on 16 vCPUs (AMD EPYC), summing to 4.3 min.", "VASP, PBE single point with band energies (4 atoms, 14×14×14 k-mesh, bands at 96 k-points, spin-polarised): 80 s on 16 vCPUs (AMD EPYC).", "Together these used 18 vCPU-hours."]}}